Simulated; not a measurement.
{"formula": "YCuSi", "space_group": "P6_3/mmc", "property": "electron–phonon coupling and superconductivity", "method": {"name": "Harmonic phonons and their coupling to the electrons by linear response in r²SCAN, without spin–orbit coupling, and then the isotropic Eliashberg equations, with an assumed μ* of 0.13, the conventional value (arXiv:cond-mat/9604124), which we take at the phonons' root mean square energy", "program": "our DFT code", "known_error": "In our tests on 39 superconductors it gave 0.3 to 5.5 times the measured transition temperature, and typically 1.3 times, on 20 its λ was typically 1.5 times the value inferred from experiment, and a few metals that hardly superconduct, or don't, got transitions of up to 12 K."}, "notes": ["The mesh of phonons stands for a supercell 12 Å wide. The electrons' smearing of 0.4 eV, with which the phonons were calculated, can hide a weak charge-density wave. For the sums over the Fermi surface, the phonons and their coupling were interpolated onto a much denser mesh.", "With an eighth of the points on the mesh for the Fermi surface, λ comes out within 1%. The full mesh's density of states is within 3% of the converged one. The phonons' own mesh wasn't refined. At q = (0.5, 0, 0) and q = (0.5, 0, 0.5) in the reciprocal axes of the cell that is given, where a distortion would double the primitive cell, the phonons are merely interpolated, so an instability there could be missed.", "A transition temperature of zero means that none was found down to 0.1 K."], "caution": "Some of these results are doubtful; see the notes after them.", "structure": {"cell": {"a": 4.098, "c": 7.678}, "sites": [["Y", "2a", 0, 0, 0], ["Cu", "2c", "1/3", "2/3", 0.25], ["Si", "2d", "1/3", "2/3", 0.75]], "relaxed_in": "r²SCAN", "starting_structure": "a measured one from the Crystallography Open Database"}, "values": {"electron_phonon_coupling_lambda": 0.32, "lambda_by_the_element_that_moves": {"Y": 0.11, "Cu": 0.11, "Si": 0.1}, "three_lowest_branches_share_of_lambda_percent": 26, "most_strongly_coupled_share_of_the_zone_that_gives_half_of_lambda_percent": 19, "superconducting_temperature_K": 0.0, "superconducting_temperature_at_other_mu_star_K": {"0.10": 0.15, "0.16": 0}, "superconducting_temperature_anisotropic_K": 0.0, "sommerfeld_coefficient_with_phonon_enhancement_mJ_per_K2_per_mol_of_formula_units": 4.3, "states_of_both_spins_at_fermi_level_per_eV_per_atom": 0.46, "plasma_energy_eV": 2.8, "root_mean_square_fermi_speed_1e6_m_per_s": 0.35, "coupling_weighted_logarithmic_mean_phonon_energy_meV": 17, "coupling_weighted_root_mean_square_phonon_energy_meV": 22, "lambda_times_mean_square_phonon_energy_meV2": 150, "phonon_energy_below_which_half_of_lambda_lies_meV": 17, "highest_phonon_energy_meV": 45}, "ground_state": {"method": "r²SCAN", "program": "our DFT code", "energy_above_hull_meV_per_atom": 0, "magnetic_order": "none"}, "notes_on_the_results": {"notes": ["The density of states is averaged over much less than 0.1 eV, and a mean over that range differs from it.", "The remaining notes are on the crystal's structure and ground state.", "An estimate puts this formula's other structure higher. It rests on a stored DFT result in ABINIT's r²SCAN, shifted by a fit to the scale of our DFT code's r²SCAN. Only the shift depends on a structure that a learned potential relaxed."]}, "run_times": {"this_property": ["Our DFT code, r²SCAN single point, 2 runs (6 atoms): 6 s (108 k-points) and 8 s (1,008 k-points) on 4 vCPUs (AMD EPYC).", "Our DFT code, r²SCAN relaxation (6 atoms, 405 k-points, 2 steps): 7 s on 4 vCPUs (AMD EPYC).", "Our DFT code, r²SCAN DFPT electron–phonon coupling with its ground state, Boltzmann resistivity and Eliashberg equations (6 atoms, 486 k-points, 18-point q-mesh, 9,216-point fine k- and q-mesh): 19 min on 60 vCPUs (Intel Xeon).", "Together these used 19 vCPU-hours."]}}